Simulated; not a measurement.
{"formula": "MnAuSb2", "space_group": "Pm", "property": "Bader charges", "method": {"name": "r²SCAN, with Bader's analysis of the density", "program": "our DFT code", "known_error": "In our tests on over 100 crystals, our DFT code's and VASP's mean charges of an element differed by 0.01 e in the median, and by about 0.3 e at most, in perchlorates, where our DFT code's match a calculation with all the electrons."}, "notes": ["Sites are numbered by element in the order of the structure's list, and are given only where an element's atoms differ by 0.05 e or more.", "A Bader charge is not an oxidation state: in a salt it's usually smaller, and in an alloy it also counts how the atoms share the space.", "Our own script averages the atoms' charges, and gives any maximum of the density on a bond between two like atoms of a non-metal or metalloid to those atoms.", "Electrons between the atoms, as in an electride, count as an atom's unless the density has a maximum there.", "The values leave out spin–orbit coupling.", "The remaining notes are on the crystal's structure and ground state.", "r²SCAN can give a metal moments that are too large, or that the real one lacks, and can choose the wrong order."], "caution": "The crystal's structure or ground state is in some doubt; see the notes after the results.", "values": {"mean_charges_e": {"Mn": 0.75, "Au": -0.68, "Sb": -0.03}, "charges_of_unlike_sites_e": {"Sb1": 0.15, "Sb2": -0.22}, "mean_basin_volumes_Å3": {"Mn": 13.7, "Au": 22.9, "Sb": 25.6}}, "structure": {"cell": {"a": 4.132, "b": 3.915, "c": 5.598, "beta": 104.08}, "sites": [["Mn", "1a", 0, 0, 0], ["Au", "1b", 0.3232, 0.5, 0.3833], ["Sb", "1a", 0.8514, 0, 0.4739], ["Sb", "1b", 0.4659, 0.5, 0.9068]], "relaxed_in": "r²SCAN", "starting_structure": "a calculated one from the Alexandria database"}, "ground_state": {"method": "r²SCAN", "program": "our DFT code", "energy_above_hull_meV_per_atom": 117, "magnetic_order": "ferromagnetic"}, "notes_on_the_results": {"notes": ["The remaining notes are on the crystal's structure and ground state.", "The crystal's relaxation moved far from the starting structure."]}, "run_times": {"this_property": ["Our DFT code, r²SCAN single point with Bader charges (4 atoms, 2,304 k-points, spin-polarised): 2.5 min on 16 vCPUs (Intel Xeon)."]}}